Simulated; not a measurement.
{"material": "In on InGaP₂(110)", "family": "semiconductors under one contact", "design": {"semiconductor": "InGaP2", "face": "(110)", "contact": "In"}, "name": "In on InGaP₂(110)", "semiconductor": "InGaP2", "semiconductor_face": "(110)", "contact": "In", "contact_structure": "body-centred tetragonal", "contact_space_group": "I4/mmm", "spin": "none, so any magnetic order is left out", "terminating_element": null, "segregated_element": null, "method": "Periodic cells of alternating semiconductor and contact, each with two interfaces and its own orientation of the contact, which takes the strain. The learned potential PET-MAD chose each cell's endings and arrangement. Our DFT code then relaxed all but the semiconductor's middle in r²SCAN (PAW, 480 eV). A barrier joins r²SCAN's Fermi level to the bulk's HSE06 band edges through the electrostatic potential in that middle, with spin–orbit coupling in the valence edge. It and the interface energy are means of the cell's two interfaces. The interface energy is against the bulk semiconductor and the strained contact, whose strain energy is the learned potential's, at the chemical potentials given, which are in the middle of any range that is left free, and against the pure element for any added atoms. That with no reservoir has each cell at the potentials that favour it least, of those that the two crystals allow with the difference between the two mixed elements held as given. A relaxation has settled once its forces are under 0.12 eV/Å and the next step promises under 0.03 eV, or once they are under 0.35 eV/Å and two steps have gained under 0.03 eV.", "check_against_measurements": {"summary": "The calculated electron barriers were compared with 84 published values, for cleanly laid metals and a few silicides on 16 semiconductors, and their difference between two semiconductors under one contact was 0.42 eV off (root mean square), or 0.38 eV without two partly finished cases. Diamond, SiC, GaN and ZnO were then set aside, as their barriers had been 0.6 to 1.2 eV off in separate checks of changing the contact, and on the other eleven it was 0.30 eV off, against 0.58 eV for predicting none, with barriers that were 0.16 eV too low on average, and nearly 0.4 eV on ZnS, ZnTe and CdTe. The difference between two contacts on one III–V crystal was worse than predicting none, and so was that between two nitrides or other such compounds on Si or Ge. On Ge, counting a later comparison, six of the seven contacts that were calculated under 0.35 eV measure 0.49 to 0.60. The ordered alloys, InAs, GaSb, AlSb, AlP, BP, BAs, BeTe, CdSe, the polar faces of CdS, compound contacts on any of these but Si and Ge, hole barriers, interface energies and the effect of changing the face are unchecked.", "properties": {"electron barrier": {"bar": "missed, with an error in a change of 0.42 eV, against a bar of 0.40 and 1.50 for predicting no change, once two partly finished cases are counted", "least_change_taken_as_resolved": "0.45 eV"}}, "failed": {"a barrier's change between two contacts on one III–V crystal": "an error in a change of 0.22 eV, against a bar of 0.40 and 0.17 for predicting no change", "a barrier's change between two nitrides or other such compounds on Si or Ge": "an error in a change of 0.36 eV, against a bar of 0.40 and 0.26 for predicting no change"}}, "notes": ["every interface is clean and at 0 K; the search lets the outer 3 to 4 Å of each crystal mix, which for a reactive metal can take up most or all of the contact, as that may be only 11 Å thick", "the search is short and can miss the lowest arrangement, and the barriers have no image lowering or band bending", "the k-mesh is shifted to leave out the zone's centre, so states at a band's very edge aren't sampled; a negative barrier means that the Fermi level lies in the band, and its size is rough", "VASP supplied the band edges' small steps from the k-mesh to the true extrema, and the spin–orbit shift", "the two mixed elements' chemical potentials differ as the energies of formation of InP and GaP do, or as nearly as the contact allows", "InGaP₂ is an ordered crystal, which stands for the alloy with equal parts"], "caution": "Some of these results are doubtful; see the notes after them.", "electron_barrier_eV": 1.01, "hole_barrier_eV": 0.72, "hse06_band_gap_eV": 1.73, "interface_energy_J_per_m2": 0.38, "interface_energy_with_no_reservoir_J_per_m2": 0.38, "values_are": "means over the cells", "cells_without_a_result": 0, "barrier_standard_error_eV": 0.07, "barrier_standard_error_is": "from the 0.14 eV by which such a contact's cells usually scatter", "chemical_potentials_against_the_elements_eV": {"In": 0.0, "Ga": -0.3, "P": -0.7}, "cells": [{"contact_face": "(103)", "contact_strains_percent": [4.5, -1.3], "area_angstrom2": 91.5, "formula": "Ga24In69P52", "electron_barrier_eV": 0.97, "hole_barrier_eV": 0.76, "interface_energy_J_per_m2": 0.37, "k_mesh": [4, 4, 1], "largest_force_eV_per_angstrom": 0.055, "relaxation_settled": true, "thickest_mixed_layer_angstrom": 0.0, "contact_atoms": 41, "contact_atoms_over_3.6_angstrom_from_the_semiconductors": 25, "structure_from_the_learned_potential": {"lattice_angstrom": [[8.004, 5.714, 0.0], [-8.004, 5.714, 0.0], [4.091, 0.756, 38.426]], "species": ["In", "In", "In", "In", "In", "In", "In", "In", "In", "In", "In", "In", "In", "In", "In", "In", "In", "P", "P", "P", "P", "P", "P", "P", "P", "Ga", "Ga", "Ga", "Ga", "In", "In", "In", "In", "P", "P", "P", "P", "Ga", "P", "Ga", "P", "Ga", "P", "Ga", "P", "P", "In", "P", "In", "P", "In", "P", "In", "Ga", "P", "Ga", "P", "Ga", "P", "Ga", "P", "P", "In", "P", "In", "P", "In", "P", "In", "Ga", "P", "Ga", "P", "Ga", "P", "Ga", "P", "P", "In", "P", "In", "P", "In", "P", "In", "Ga", "P", "Ga", "P", "Ga", "P", "Ga", "P", "P", "P", "P", "P", "In", "In", "In", "In", "Ga", "Ga", "Ga", "Ga", "P", "P", "P", "P", "P", "P", "P", "P", "In", "In", "In", "In", "In", "In", "In", "In", "In", "In", "In", "In", "In", "In", "In", "In", "In", "In", "In", "In", "In", "In", "In", "In", "In", "In", "In", "In", "In", "In", "In", "In"], "cartesian_positions_angstrom": [[-0.59, 4.736, -16.3], [-3.804, 4.485, -16.195], [2.514, 4.628, -16.072], [-2.318, 9.687, -16.338], [1.014, 9.674, -16.445], [-1.9, 2.323, -14.957], [1.318, 2.128, -14.939], [2.708, 7.735, -14.904], [-2.07, 7.183, -14.854], [-0.328, 11.156, -14.273], [4.541, 5.593, -14.046], [-4.567, 6.088, -13.764], [0.456, 6.11, -13.771], [-2.012, 2.96, -12.183], [2.066, 2.792, -12.114], [1.951, 8.479, -12.096], [-1.979, 8.382, -12.094], [4.077, 4.327, -11.89], [-4.089, 4.406, -11.887], [-0.036, 10.05, -11.959], [0.081, 4.402, -11.891], [6.011, 7.077, -10.134], [-6.005, 7.016, -10.035], [2.018, 7.002, -10.019], [-1.992, 6.947, -10.002], [-0.018, 11.436, -10.018], [4.039, 5.724, -9.975], [-4.028, 5.682, -9.909], [0.035, 5.676, -9.909], [-1.995, 2.828, -8.041], [2.015, 2.852, -8.019], [-1.994, 8.559, -8.029], [1.991, 8.572, -8.016], [-0.008, 10.133, -8.015], [4.018, 4.411, -7.996], [-3.998, 4.377, -7.954], [0.006, 4.375, -7.952], [-4.002, 5.714, -6.003], [2.001, 7.021, -6.003], [8.004, 5.714, -6.003], [-2.001, 7.021, -6.003], [0.0, 5.714, -6.003], [6.003, 7.021, -6.003], [4.002, 5.714, -6.003], [-6.003, 7.021, -6.003], [-4.002, 4.406, -4.002], [2.001, 8.57, -4.002], [0.0, 10.119, -4.002], [-2.001, 8.57, -4.002], [0.0, 4.406, -4.002], [-2.001, 2.857, -4.002], [4.002, 4.406, -4.002], [2.001, 2.857, -4.002], [-4.002, 5.714, -2.001], [2.001, 7.021, -2.001], [8.004, 5.714, -2.001], [-2.001, 7.021, -2.001], [0.0, 5.714, -2.001], [6.003, 7.021, -2.001], [4.002, 5.714, -2.001], [-6.003, 7.021, -2.001], [-4.002, 4.406, 0.0], [2.001, 8.57, 0.0], [0.0, 10.119, 0.0], [-2.001, 8.57, 0.0], [0.0, 4.406, 0.0], [-2.001, 2.857, 0.0], [4.002, 4.406, 0.0], [2.001, 2.857, 0.0], [-4.002, 5.714, 2.001], [2.001, 7.021, 2.001], [8.004, 5.714, 2.001], [-2.001, 7.021, 2.001], [0.0, 5.714, 2.001], [6.003, 7.021, 2.001], [4.002, 5.714, 2.001], [-6.003, 7.021, 2.001], [-4.002, 4.406, 4.002], [2.001, 8.57, 4.002], [0.0, 10.119, 4.002], [-2.001, 8.57, 4.002], [0.0, 4.406, 4.002], [-2.001, 2.857, 4.002], [4.002, 4.406, 4.002], [2.001, 2.857, 4.002], [-4.002, 5.714, 6.003], [2.001, 7.021, 6.003], [8.004, 5.714, 6.003], [-2.001, 7.021, 6.003], [0.0, 5.714, 6.003], [6.003, 7.021, 6.003], [4.002, 5.714, 6.003], [-6.003, 7.021, 6.003], [3.997, 4.359, 7.935], [-0.013, 4.411, 8.001], [0.007, 10.098, 7.966], [-4.004, 4.421, 8.015], [-2.007, 2.861, 8.009], [2.007, 8.561, 8.024], [-1.995, 8.542, 8.041], [1.98, 2.846, 8.023], [3.98, 5.67, 9.878], [-0.037, 5.696, 10.008], [0.035, 11.398, 9.935], [-4.005, 5.742, 10.01], [1.985, 6.976, 10.012], [6.001, 6.939, 9.955], [-2.004, 7.051, 10.115], [-6.004, 7.045, 10.07], [3.984, 4.447, 11.873], [-0.097, 4.315, 11.956], [0.078, 10.066, 11.887], [-4.021, 4.326, 11.916], [-2.076, 2.684, 12.005], [-2.004, 8.632, 12.156], [1.974, 2.868, 12.132], [2.037, 8.42, 12.107], [4.023, 6.29, 13.666], [-0.621, 5.269, 14.305], [0.468, 11.599, 13.892], [-3.775, 5.212, 14.306], [-1.612, 1.954, 14.902], [2.623, 2.014, 14.835], [-2.252, 7.722, 14.827], [1.415, 7.264, 14.799], [-1.474, 10.349, 16.058], [3.359, 4.778, 16.178], [1.724, 9.929, 16.066], [0.516, 3.616, 16.431], [-3.354, 3.534, 16.701], [-1.012, 7.538, 17.612], [2.077, 7.168, 17.824], [-4.267, 7.368, 17.711], [-2.758, 0.936, 18.036], [0.526, 0.999, 17.818], [-1.018, 10.144, 19.432], [-5.613, 4.672, 19.069], [3.681, 4.265, 19.358], [-2.383, 5.073, 18.969], [0.604, 4.525, 19.263], [-1.072, 2.098, 20.443], [-5.928, 7.53, 20.713], [3.817, 8.035, 20.502], [-2.581, 7.635, 20.685], [0.638, 7.753, 20.555]]}, "structure_relaxed_in_r2scan": {"lattice_angstrom": [[8.004, 5.714, 0.0], [-8.004, 5.714, 0.0], [4.118, 0.756, 38.507]], "species": ["In", "In", "In", "In", "In", "In", "In", "In", "In", "In", "In", "In", "In", "In", "In", "In", "In", "P", "P", "P", "P", "P", "P", "P", "P", "Ga", "Ga", "Ga", "Ga", "In", "In", "In", "In", "P", "P", "P", "P", "Ga", "P", "Ga", "P", "Ga", "P", "Ga", "P", "P", "In", "P", "In", "P", "In", "P", "In", "Ga", "P", "Ga", "P", "Ga", "P", "Ga", "P", "P", "In", "P", "In", "P", "In", "P", "In", "Ga", "P", "Ga", "P", "Ga", "P", "Ga", "P", "P", "In", "P", "In", "P", "In", "P", "In", "Ga", "P", "Ga", "P", "Ga", "P", "Ga", "P", "P", "P", "P", "P", "In", "In", "In", "In", "Ga", "Ga", "Ga", "Ga", "P", "P", "P", "P", "P", "P", "P", "P", "In", "In", "In", "In", "In", "In", "In", "In", "In", "In", "In", "In", "In", "In", "In", "In", "In", "In", "In", "In", "In", "In", "In", "In", "In", "In", "In", "In", "In", "In", "In", "In"], "cartesian_positions_angstrom": [[-0.733, 4.676, -16.413], [-3.88, 4.632, -16.241], [2.379, 4.686, -16.066], [-2.469, 9.732, -16.413], [0.955, 9.702, -16.452], [-1.937, 2.283, -14.955], [1.359, 2.053, -15.005], [2.783, 7.756, -14.958], [-1.93, 7.245, -14.929], [-0.399, 11.156, -14.241], [4.496, 5.526, -14.03], [-4.4, 6.188, -13.689], [0.535, 6.028, -13.829], [-2.0, 2.952, -12.184], [2.049, 2.764, -12.108], [1.976, 8.462, -12.155], [-2.03, 8.36, -12.099], [4.047, 4.313, -11.846], [-4.082, 4.404, -11.869], [-0.049, 10.004, -11.963], [0.088, 4.396, -11.883], [6.017, 7.066, -10.132], [-6.014, 6.989, -10.029], [2.023, 7.019, -10.035], [-1.991, 6.934, -9.998], [-0.025, 11.406, -10.022], [4.035, 5.734, -9.961], [-4.024, 5.671, -9.892], [0.05, 5.685, -9.909], [-1.989, 2.823, -8.048], [2.012, 2.844, -8.028], [-1.996, 8.554, -8.034], [1.988, 8.567, -8.024], [-0.01, 10.125, -8.008], [4.015, 4.405, -7.989], [-3.997, 4.366, -7.941], [0.009, 4.376, -7.953], [-4.002, 5.714, -6.003], [2.001, 7.021, -6.003], [8.004, 5.714, -6.003], [-2.001, 7.021, -6.003], [0.0, 5.714, -6.003], [6.003, 7.021, -6.003], [4.002, 5.714, -6.003], [-6.003, 7.021, -6.003], [-4.002, 4.406, -4.002], [2.001, 8.57, -4.002], [0.0, 10.119, -4.002], [-2.001, 8.57, -4.002], [0.0, 4.406, -4.002], [-2.001, 2.857, -4.002], [4.002, 4.406, -4.002], [2.001, 2.857, -4.002], [-4.002, 5.714, -2.001], [2.001, 7.021, -2.001], [8.004, 5.714, -2.001], [-2.001, 7.021, -2.001], [0.0, 5.714, -2.001], [6.003, 7.021, -2.001], [4.002, 5.714, -2.001], [-6.003, 7.021, -2.001], [-4.002, 4.406, 0.0], [2.001, 8.57, 0.0], [0.0, 10.119, 0.0], [-2.001, 8.57, 0.0], [0.0, 4.406, 0.0], [-2.001, 2.857, 0.0], [4.002, 4.406, 0.0], [2.001, 2.857, 0.0], [-4.002, 5.714, 2.001], [2.001, 7.021, 2.001], [8.004, 5.714, 2.001], [-2.001, 7.021, 2.001], [0.0, 5.714, 2.001], [6.003, 7.021, 2.001], [4.002, 5.714, 2.001], [-6.003, 7.021, 2.001], [-4.002, 4.406, 4.002], [2.001, 8.57, 4.002], [0.0, 10.119, 4.002], [-2.001, 8.57, 4.002], [0.0, 4.406, 4.002], [-2.001, 2.857, 4.002], [4.002, 4.406, 4.002], [2.001, 2.857, 4.002], [-4.002, 5.714, 6.003], [2.001, 7.021, 6.003], [8.004, 5.714, 6.003], [-2.001, 7.021, 6.003], [0.0, 5.714, 6.003], [6.003, 7.021, 6.003], [4.002, 5.714, 6.003], [-6.003, 7.021, 6.003], [4.008, 4.362, 7.938], [0.0, 4.411, 7.999], [0.014, 10.094, 7.957], [-3.996, 4.416, 8.007], [-1.995, 2.861, 8.014], [2.017, 8.558, 8.027], [-1.986, 8.54, 8.044], [1.991, 2.844, 8.027], [3.999, 5.681, 9.878], [-0.009, 5.698, 10.006], [0.049, 11.406, 9.915], [-3.989, 5.732, 10.0], [2.005, 6.987, 10.022], [6.022, 6.95, 9.966], [-1.989, 7.04, 10.106], [-5.985, 7.038, 10.063], [4.01, 4.436, 11.862], [-0.032, 4.319, 11.949], [0.091, 10.072, 11.856], [-3.982, 4.332, 11.92], [-2.016, 2.714, 12.01], [-1.973, 8.619, 12.144], [2.027, 2.834, 12.148], [2.063, 8.45, 12.116], [3.919, 6.216, 13.697], [-0.551, 5.307, 14.291], [0.387, 11.65, 13.844], [-3.656, 5.2, 14.318], [-1.753, 1.909, 14.879], [2.65, 1.938, 14.847], [-2.21, 7.792, 14.871], [1.392, 7.394, 14.808], [-1.583, 10.471, 16.119], [3.143, 4.718, 16.204], [1.638, 10.116, 16.075], [0.376, 3.472, 16.402], [-3.517, 3.503, 16.75], [-1.119, 7.621, 17.7], [2.017, 7.216, 17.814], [-4.372, 7.324, 17.774], [-2.893, 0.922, 18.118], [0.449, 1.01, 17.944], [-0.95, 10.239, 19.538], [-5.609, 4.676, 19.084], [3.788, 4.186, 19.342], [-2.331, 4.926, 19.024], [0.687, 4.51, 19.224], [-1.037, 2.045, 20.478], [-5.924, 7.532, 20.783], [3.878, 8.023, 20.59], [-2.54, 7.546, 20.696], [0.675, 7.81, 20.542]]}}, {"contact_face": "(110)", "contact_strains_percent": [5.7, -5.7], "area_angstrom2": 68.6, "formula": "Ga18In57P39", "electron_barrier_eV": 1.01, "hole_barrier_eV": 0.72, "interface_energy_J_per_m2": 0.37, "rough_electron_barriers_at_the_semiconductors_upper_and_lower_faces_from_the_field_in_its_middle_eV": [0.94, 1.08], "k_mesh": [4, 4, 1], "largest_force_eV_per_angstrom": 0.059, "relaxation_settled": true, "thickest_mixed_layer_angstrom": 0.0, "contact_atoms": 35, "contact_atoms_over_3.6_angstrom_from_the_semiconductors": 23, "structure_from_the_learned_potential": {"lattice_angstrom": [[4.002, 5.714, 0.0], [-8.004, 5.714, 0.0], [1.322, -3.932, 40.764]], "species": ["In", "In", "In", "In", "In", "In", "In", "In", "In", "In", "In", "In", "In", "In", "P", "P", "P", "P", "P", "P", "Ga", "Ga", "Ga", "In", "In", "In", "P", "P", "P", "Ga", "P", "Ga", "P", "Ga", "P", "P", "In", "P", "In", "P", "In", "Ga", "P", "Ga", "P", "Ga", "P", "P", "In", "P", "In", "P", "In", "Ga", "P", "Ga", "P", "Ga", "P", "P", "In", "P", "In", "P", "In", "Ga", "P", "Ga", "P", "Ga", "P", "P", "P", "P", "In", "In", "In", "Ga", "Ga", "Ga", "P", "P", "P", "P", "P", "P", "In", "In", "In", "In", "In", "In", "In", "In", "In", "In", "In", "In", "In", "In", "In", "In", "In", "In", "In", "In", "In", "In", "In", "In", "In", "In", "In", "In"], "cartesian_positions_angstrom": [[-4.08, 8.05, -17.027], [-0.386, 2.244, -16.542], [-6.059, 4.764, -16.271], [-0.905, 5.485, -16.751], [-3.217, 3.377, -16.134], [1.87, 4.396, -15.858], [-1.862, 7.722, -14.879], [-5.972, 7.323, -14.62], [-3.664, 5.536, -14.1], [0.432, 6.194, -13.808], [3.421, 6.178, -13.861], [-1.963, 2.679, -12.124], [-2.03, 8.602, -12.143], [-5.995, 8.577, -12.052], [-4.024, 10.184, -11.962], [-3.933, 4.305, -11.885], [-0.028, 4.394, -11.978], [-2.0, 7.05, -10.088], [-5.992, 7.002, -10.044], [2.005, 6.995, -9.985], [-3.972, 5.713, -9.975], [-0.016, 5.694, -9.985], [-4.001, 11.41, -9.945], [-6.002, 8.56, -8.03], [-1.992, 8.558, -8.035], [-2.005, 2.861, -8.01], [-4.0, 4.412, -7.985], [-0.003, 4.402, -7.99], [-3.994, 10.102, -7.973], [-4.002, 5.714, -6.003], [-2.001, 7.021, -6.003], [4.002, 5.714, -6.003], [-6.003, 7.021, -6.003], [0.0, 5.714, -6.003], [2.001, 7.021, -6.003], [-4.002, 4.406, -4.002], [-2.001, 8.57, -4.002], [-4.002, 10.119, -4.002], [2.001, 2.857, -4.002], [0.0, 4.406, -4.002], [-2.001, 2.857, -4.002], [-4.002, 5.714, -2.001], [-2.001, 7.021, -2.001], [4.002, 5.714, -2.001], [-6.003, 7.021, -2.001], [0.0, 5.714, -2.001], [2.001, 7.021, -2.001], [-4.002, 4.406, 0.0], [-2.001, 8.57, 0.0], [-4.002, 10.119, 0.0], [2.001, 2.857, 0.0], [0.0, 4.406, 0.0], [-2.001, 2.857, 0.0], [-4.002, 5.714, 2.001], [-2.001, 7.021, 2.001], [4.002, 5.714, 2.001], [-6.003, 7.021, 2.001], [0.0, 5.714, 2.001], [2.001, 7.021, 2.001], [-4.002, 4.406, 4.002], [-2.001, 8.57, 4.002], [-4.002, 10.119, 4.002], [2.001, 2.857, 4.002], [0.0, 4.406, 4.002], [-2.001, 2.857, 4.002], [-4.002, 5.714, 6.003], [-2.001, 7.021, 6.003], [4.002, 5.714, 6.003], [-6.003, 7.021, 6.003], [0.0, 5.714, 6.003], [2.001, 7.021, 6.003], [-3.997, 10.088, 7.963], [-4.004, 4.41, 7.989], [-0.013, 4.394, 7.979], [-2.015, 2.856, 8.008], [-6.01, 8.553, 8.035], [-1.991, 8.549, 8.039], [-4.004, 11.392, 9.928], [-0.036, 5.704, 9.956], [-3.985, 5.707, 9.977], [1.991, 6.956, 9.969], [-6.002, 6.99, 10.05], [-2.014, 7.05, 10.109], [-4.054, 10.164, 11.936], [-0.003, 4.304, 11.862], [-3.933, 4.309, 11.884], [-1.957, 2.688, 12.03], [-5.987, 8.507, 12.107], [-2.039, 8.63, 12.156], [3.56, 6.168, 13.831], [-0.377, 5.441, 14.101], [-3.527, 5.405, 14.179], [-5.769, 7.212, 14.684], [-1.929, 7.891, 14.889], [-2.74, 2.141, 14.884], [1.937, 4.32, 15.8], [-3.542, 11.356, 16.762], [-1.038, 3.895, 16.645], [-2.286, 6.543, 17.503], [-0.722, 9.991, 16.747], [0.909, 6.961, 17.764], [-5.128, 7.631, 17.607], [-1.196, 6.517, 20.291], [-3.111, 3.951, 19.389], [-2.84, 9.326, 19.036], [-5.342, 6.561, 20.388], [1.817, 4.444, 19.205], [-0.207, 2.011, 18.846], [-1.22, 9.471, 21.73], [-3.208, 7.065, 22.508], [-4.182, 11.482, 21.24], [-5.73, 9.019, 22.273], [1.143, 7.056, 22.127], [-0.685, 3.621, 21.437]]}, "structure_relaxed_in_r2scan": {"lattice_angstrom": [[4.002, 5.714, 0.0], [-8.004, 5.714, 0.0], [1.304, -3.521, 40.789]], "species": ["In", "In", "In", "In", "In", "In", "In", "In", "In", "In", "In", "In", "In", "In", "P", "P", "P", "P", "P", "P", "Ga", "Ga", "Ga", "In", "In", "In", "P", "P", "P", "Ga", "P", "Ga", "P", "Ga", "P", "P", "In", "P", "In", "P", "In", "Ga", "P", "Ga", "P", "Ga", "P", "P", "In", "P", "In", "P", "In", "Ga", "P", "Ga", "P", "Ga", "P", "P", "In", "P", "In", "P", "In", "Ga", "P", "Ga", "P", "Ga", "P", "P", "P", "P", "In", "In", "In", "Ga", "Ga", "Ga", "P", "P", "P", "P", "P", "P", "In", "In", "In", "In", "In", "In", "In", "In", "In", "In", "In", "In", "In", "In", "In", "In", "In", "In", "In", "In", "In", "In", "In", "In", "In", "In", "In", "In"], "cartesian_positions_angstrom": [[-4.113, 7.841, -17.04], [-0.348, 2.252, -16.679], [-6.034, 4.728, -16.206], [-1.118, 5.408, -16.662], [-3.216, 3.161, -15.859], [1.869, 4.559, -15.951], [-1.976, 7.716, -14.849], [-6.049, 7.46, -14.684], [-3.814, 5.54, -14.102], [0.418, 6.227, -13.827], [3.44, 6.161, -13.889], [-1.939, 2.706, -12.164], [-2.016, 8.599, -12.113], [-5.964, 8.584, -12.055], [-3.998, 10.189, -11.951], [-3.925, 4.31, -11.866], [-0.011, 4.405, -11.984], [-1.994, 7.038, -10.068], [-5.988, 7.015, -10.04], [2.01, 7.008, -10.009], [-3.974, 5.72, -9.96], [-0.002, 5.697, -9.986], [-3.996, 11.423, -9.945], [-5.998, 8.562, -8.027], [-1.992, 8.559, -8.032], [-2.002, 2.856, -8.019], [-3.998, 4.409, -7.981], [0.002, 4.403, -7.991], [-3.992, 10.109, -7.975], [-4.002, 5.714, -6.003], [-2.001, 7.021, -6.003], [4.002, 5.714, -6.003], [-6.003, 7.021, -6.003], [0.0, 5.714, -6.003], [2.001, 7.021, -6.003], [-4.002, 4.406, -4.002], [-2.001, 8.57, -4.002], [-4.002, 10.119, -4.002], [2.001, 2.857, -4.002], [0.0, 4.406, -4.002], [-2.001, 2.857, -4.002], [-4.002, 5.714, -2.001], [-2.001, 7.021, -2.001], [4.002, 5.714, -2.001], [-6.003, 7.021, -2.001], [0.0, 5.714, -2.001], [2.001, 7.021, -2.001], [-4.002, 4.406, 0.0], [-2.001, 8.57, 0.0], [-4.002, 10.119, 0.0], [2.001, 2.857, 0.0], [0.0, 4.406, 0.0], [-2.001, 2.857, 0.0], [-4.002, 5.714, 2.001], [-2.001, 7.021, 2.001], [4.002, 5.714, 2.001], [-6.003, 7.021, 2.001], [0.0, 5.714, 2.001], [2.001, 7.021, 2.001], [-4.002, 4.406, 4.002], [-2.001, 8.57, 4.002], [-4.002, 10.119, 4.002], [2.001, 2.857, 4.002], [0.0, 4.406, 4.002], [-2.001, 2.857, 4.002], [-4.002, 5.714, 6.003], [-2.001, 7.021, 6.003], [4.002, 5.714, 6.003], [-6.003, 7.021, 6.003], [0.0, 5.714, 6.003], [2.001, 7.021, 6.003], [-4.0, 10.083, 7.96], [-4.01, 4.405, 7.983], [-0.021, 4.39, 7.975], [-2.021, 2.846, 8.014], [-6.018, 8.553, 8.031], [-1.994, 8.541, 8.044], [-4.015, 11.39, 9.918], [-0.047, 5.689, 9.953], [-4.004, 5.717, 9.956], [1.977, 6.944, 9.97], [-6.018, 6.991, 10.04], [-2.021, 7.04, 10.106], [-4.067, 10.143, 11.919], [-0.041, 4.28, 11.853], [-3.967, 4.334, 11.859], [-2.025, 2.691, 12.024], [-6.013, 8.508, 12.095], [-2.038, 8.636, 12.145], [3.648, 6.075, 13.899], [-0.383, 5.408, 14.108], [-3.534, 5.342, 14.202], [-5.736, 7.256, 14.711], [-1.917, 7.869, 14.927], [-2.7, 2.109, 14.828], [1.96, 4.389, 15.838], [-3.467, 11.308, 16.824], [-0.982, 3.788, 16.694], [-2.332, 6.468, 17.509], [-0.632, 9.975, 16.798], [0.868, 6.834, 17.643], [-5.102, 7.629, 17.614], [-1.235, 6.491, 20.272], [-3.073, 3.691, 19.394], [-2.789, 9.323, 19.119], [-5.356, 6.756, 20.536], [1.866, 4.466, 19.218], [-0.13, 1.943, 18.965], [-1.113, 9.609, 21.675], [-3.064, 7.213, 22.49], [-4.184, 11.516, 21.316], [-5.765, 9.2, 22.532], [1.105, 7.001, 22.136], [-0.712, 3.664, 21.448]]}}, {"contact_face": "(110)", "contact_strains_percent": [4.7, -4.8], "area_angstrom2": 45.7, "formula": "Ga12In38P28", "electron_barrier_eV": 1.07, "hole_barrier_eV": 0.66, "interface_energy_J_per_m2": 0.4, "k_mesh": [4, 4, 1], "largest_force_eV_per_angstrom": 0.108, "relaxation_settled": true, "thickest_mixed_layer_angstrom": 0.0, "contact_atoms": 23, "contact_atoms_over_3.6_angstrom_from_the_semiconductors": 13, "structure_from_the_learned_potential": {"lattice_angstrom": [[4.002, 5.714, 0.0], [-4.002, 5.714, 0.0], [-0.298, -2.01, 41.804]], "species": ["In", "In", "In", "In", "In", "In", "In", "P", "In", "P", "In", "In", "In", "P", "P", "P", "P", "Ga", "Ga", "In", "In", "P", "P", "Ga", "P", "Ga", "P", "P", "In", "P", "In", "Ga", "P", "Ga", "P", "P", "In", "P", "In", "Ga", "P", "Ga", "P", "P", "In", "P", "In", "Ga", "P", "Ga", "P", "P", "P", "In", "In", "Ga", "Ga", "P", "P", "P", "P", "In", "In", "In", "In", "In", "In", "In", "In", "In", "In", "In", "In", "In", "In", "In", "In", "In"], "cartesian_positions_angstrom": [[2.033, 3.503, -18.975], [-0.958, 2.137, -18.461], [-3.348, 5.41, -18.566], [0.063, 7.224, -18.066], [0.067, 4.637, -16.76], [1.558, 9.073, -16.016], [-1.411, 9.136, -15.941], [-2.026, 7.275, -14.246], [-0.001, 11.34, -14.27], [2.046, 7.295, -14.211], [0.013, 5.786, -14.067], [-1.992, 8.561, -12.039], [2.009, 8.575, -12.017], [0.008, 10.123, -11.97], [0.013, 4.392, -11.933], [-1.996, 7.012, -10.031], [2.011, 7.016, -10.018], [0.004, 11.42, -9.983], [0.009, 5.719, -9.969], [-1.996, 8.563, -8.019], [2.005, 8.568, -8.012], [0.003, 10.116, -7.991], [0.006, 4.403, -7.99], [4.002, 5.714, -6.003], [-2.001, 7.021, -6.003], [0.0, 5.714, -6.003], [2.001, 7.021, -6.003], [0.0, 10.119, -4.002], [2.001, 2.857, -4.002], [0.0, 4.406, -4.002], [-2.001, 2.857, -4.002], [4.002, 5.714, -2.001], [-2.001, 7.021, -2.001], [0.0, 5.714, -2.001], [2.001, 7.021, -2.001], [0.0, 10.119, 0.0], [2.001, 2.857, 0.0], [0.0, 4.406, 0.0], [-2.001, 2.857, 0.0], [4.002, 5.714, 2.001], [-2.001, 7.021, 2.001], [0.0, 5.714, 2.001], [2.001, 7.021, 2.001], [0.0, 10.119, 4.002], [2.001, 2.857, 4.002], [0.0, 4.406, 4.002], [-2.001, 2.857, 4.002], [4.002, 5.714, 6.003], [-2.001, 7.021, 6.003], [0.0, 5.714, 6.003], [2.001, 7.021, 6.003], [-0.001, 10.113, 7.977], [-0.004, 4.401, 7.995], [-2.004, 8.567, 8.013], [1.997, 8.56, 8.027], [-0.007, 11.415, 9.957], [-0.008, 5.686, 9.996], [-2.006, 7.003, 10.017], [1.995, 7.022, 10.052], [0.013, 10.113, 11.932], [-0.037, 4.412, 12.022], [-2.019, 8.582, 11.999], [1.984, 8.473, 12.2], [0.607, 6.24, 13.785], [3.571, 6.06, 13.855], [-1.97, 7.404, 14.641], [2.071, 4.287, 15.916], [-0.775, 2.628, 16.262], [-2.972, 4.722, 16.291], [-0.179, 6.057, 16.774], [-2.48, 7.403, 18.298], [0.694, 8.357, 18.611], [-0.375, 4.091, 19.166], [2.75, 5.886, 18.469], [-2.929, 5.268, 20.582], [0.686, 6.404, 21.016], [-0.998, 2.82, 21.828], [2.394, 3.529, 20.671]]}, "structure_relaxed_in_r2scan": {"lattice_angstrom": [[4.002, 5.714, 0.0], [-4.002, 5.714, 0.0], [-0.479, -1.875, 41.855]], "species": ["In", "In", "In", "In", "In", "In", "In", "P", "In", "P", "In", "In", "In", "P", "P", "P", "P", "Ga", "Ga", "In", "In", "P", "P", "Ga", "P", "Ga", "P", "P", "In", "P", "In", "Ga", "P", "Ga", "P", "P", "In", "P", "In", "Ga", "P", "Ga", "P", "P", "In", "P", "In", "Ga", "P", "Ga", "P", "P", "P", "In", "In", "Ga", "Ga", "P", "P", "P", "P", "In", "In", "In", "In", "In", "In", "In", "In", "In", "In", "In", "In", "In", "In", "In", "In", "In"], "cartesian_positions_angstrom": [[2.053, 3.636, -18.934], [-0.872, 2.068, -18.486], [-3.226, 5.369, -18.473], [0.016, 7.243, -18.107], [0.022, 4.679, -16.766], [1.55, 8.961, -16.126], [-1.42, 9.169, -15.894], [-2.074, 7.255, -14.276], [-0.072, 11.333, -14.265], [2.017, 7.318, -14.196], [-0.006, 5.806, -14.058], [-2.009, 8.544, -12.054], [1.987, 8.589, -12.004], [-0.019, 10.119, -11.949], [0.003, 4.39, -11.927], [-2.004, 7.01, -10.033], [2.002, 7.021, -10.015], [-0.005, 11.421, -9.982], [0.005, 5.718, -9.969], [-1.999, 8.559, -8.022], [2.0, 8.566, -8.01], [-0.001, 10.122, -7.991], [0.002, 4.406, -7.99], [4.002, 5.714, -6.003], [-2.001, 7.021, -6.003], [0.0, 5.714, -6.003], [2.001, 7.021, -6.003], [0.0, 10.119, -4.002], [2.001, 2.857, -4.002], [0.0, 4.406, -4.002], [-2.001, 2.857, -4.002], [4.002, 5.714, -2.001], [-2.001, 7.021, -2.001], [0.0, 5.714, -2.001], [2.001, 7.021, -2.001], [0.0, 10.119, 0.0], [2.001, 2.857, 0.0], [0.0, 4.406, 0.0], [-2.001, 2.857, 0.0], [4.002, 5.714, 2.001], [-2.001, 7.021, 2.001], [0.0, 5.714, 2.001], [2.001, 7.021, 2.001], [0.0, 10.119, 4.002], [2.001, 2.857, 4.002], [0.0, 4.406, 4.002], [-2.001, 2.857, 4.002], [4.002, 5.714, 6.003], [-2.001, 7.021, 6.003], [0.0, 5.714, 6.003], [2.001, 7.021, 6.003], [0.003, 10.107, 7.967], [0.001, 4.399, 7.994], [-2.0, 8.561, 8.013], [2.004, 8.555, 8.028], [0.004, 11.41, 9.935], [0.002, 5.68, 9.994], [-1.998, 6.996, 10.002], [2.008, 7.009, 10.035], [0.036, 10.078, 11.884], [-0.014, 4.411, 12.02], [-2.004, 8.572, 11.991], [2.017, 8.464, 12.187], [0.638, 6.243, 13.804], [3.637, 6.003, 13.839], [-1.938, 7.425, 14.632], [2.076, 4.298, 15.886], [-0.798, 2.507, 16.211], [-2.911, 4.777, 16.291], [-0.128, 6.079, 16.805], [-2.441, 7.376, 18.401], [0.755, 8.356, 18.673], [-0.395, 4.054, 19.141], [2.81, 5.862, 18.454], [-2.982, 5.399, 20.761], [0.528, 6.382, 21.035], [-1.146, 2.844, 21.722], [2.409, 3.655, 20.684]]}}, {"contact_face": "(101)", "contact_strains_percent": [-1.3, -4.2], "area_angstrom2": 91.5, "formula": "Ga24In78P52", "electron_barrier_eV": 1.0, "hole_barrier_eV": 0.74, "interface_energy_J_per_m2": 0.39, "k_mesh": [6, 2, 1], "largest_force_eV_per_angstrom": 0.042, "relaxation_settled": true, "thickest_mixed_layer_angstrom": 0.0, "contact_atoms": 48, "contact_atoms_over_3.6_angstrom_from_the_semiconductors": 28, "structure_from_the_learned_potential": {"lattice_angstrom": [[0.0, 5.714, 0.0], [-16.008, 0.0, 0.0], [5.345, 3.104, 41.201]], "species": ["In", "In", "In", "In", "In", "In", "In", "In", "In", "In", "In", "In", "In", "In", "In", "In", "In", "In", "In", "In", "In", "In", "In", "In", "P", "P", "P", "P", "P", "P", "P", "P", "Ga", "Ga", "Ga", "Ga", "In", "In", "In", "In", "P", "P", "P", "P", "Ga", "P", "Ga", "P", "Ga", "P", "Ga", "P", "P", "In", "P", "In", "P", "In", "P", "In", "Ga", "P", "Ga", "P", "Ga", "P", "Ga", "P", "P", "In", "P", "In", "P", "In", "P", "In", "Ga", "P", "Ga", "P", "Ga", "P", "Ga", "P", "P", "In", "P", "In", "P", "In", "P", "In", "Ga", "P", "Ga", "P", "Ga", "P", "Ga", "P", "P", "P", "P", "P", "In", "In", "In", "In", "Ga", "Ga", "Ga", "Ga", "P", "P", "P", "P", "P", "P", "P", "P", "In", "In", "In", "In", "In", "In", "In", "In", "In", "In", "In", "In", "In", "In", "In", "In", "In", "In", "In", "In", "In", "In", "In", "In", "In", "In", "In", "In", "In", "In", "In", "In", "In", "In"], "cartesian_positions_angstrom": [[-16.115, 5.249, -18.219], [-11.478, 4.805, -18.096], [-7.728, 4.824, -18.013], [-3.273, 1.747, -17.808], [-4.702, 4.69, -18.271], [-12.616, 1.915, -17.503], [-9.53, 1.758, -17.54], [-6.433, 1.94, -17.584], [-0.227, 2.335, -16.842], [-2.381, 4.579, -16.261], [-13.942, 4.655, -16.227], [-9.567, 4.477, -15.748], [-5.671, 2.293, -14.838], [-13.983, 1.894, -14.821], [-2.56, 1.782, -14.74], [-9.7, 1.749, -14.608], [-4.523, 5.141, -14.288], [-11.904, 5.579, -14.181], [-0.203, 5.62, -14.254], [-7.425, 5.69, -14.016], [-14.017, 2.829, -12.132], [-2.0, 2.797, -12.114], [-9.97, 2.866, -12.032], [-6.013, 2.79, -11.978], [-0.017, 4.387, -11.978], [-12.006, 4.376, -11.923], [-3.996, 4.353, -11.886], [-7.959, 4.406, -11.849], [-14.013, 1.304, -10.08], [-1.982, 1.3, -10.05], [-9.997, 1.301, -10.025], [-5.991, 1.264, -9.978], [-3.977, 5.703, -9.96], [0.0, 5.697, -9.996], [-12.008, 5.724, -9.978], [-7.998, 5.709, -9.904], [-14.006, 2.839, -8.039], [-1.984, 2.844, -8.028], [-10.02, 2.853, -8.014], [-5.988, 2.863, -8.006], [-15.997, 4.404, -8.001], [-12.015, 4.409, -7.996], [-3.981, 4.399, -7.978], [-8.009, 4.383, -7.955], [-12.006, 0.0, -6.003], [-14.007, 1.308, -6.003], [-8.004, 0.0, -6.003], [-10.005, 1.308, -6.003], [-4.002, 0.0, -6.003], [-6.003, 1.308, -6.003], [0.0, 0.0, -6.003], [-2.001, 1.308, -6.003], [-12.006, 4.406, -4.002], [-14.007, 2.857, -4.002], [-8.004, 4.406, -4.002], [-10.005, 2.857, -4.002], [-4.002, 4.406, -4.002], [-6.003, 2.857, -4.002], [0.0, 4.406, -4.002], [-2.001, 2.857, -4.002], [-12.006, 0.0, -2.001], [-14.007, 1.308, -2.001], [-8.004, 0.0, -2.001], [-10.005, 1.308, -2.001], [-4.002, 0.0, -2.001], [-6.003, 1.308, -2.001], [0.0, 0.0, -2.001], [-2.001, 1.308, -2.001], [-12.006, 4.406, 0.0], [-14.007, 2.857, 0.0], [-8.004, 4.406, 0.0], [-10.005, 2.857, 0.0], [-4.002, 4.406, 0.0], [-6.003, 2.857, 0.0], [0.0, 4.406, 0.0], [-2.001, 2.857, 0.0], [-12.006, 0.0, 2.001], [-14.007, 1.308, 2.001], [-8.004, 0.0, 2.001], [-10.005, 1.308, 2.001], [-4.002, 0.0, 2.001], [-6.003, 1.308, 2.001], [0.0, 0.0, 2.001], [-2.001, 1.308, 2.001], [-12.006, 4.406, 4.002], [-14.007, 2.857, 4.002], [-8.004, 4.406, 4.002], [-10.005, 2.857, 4.002], [-4.002, 4.406, 4.002], [-6.003, 2.857, 4.002], [0.0, 4.406, 4.002], [-2.001, 2.857, 4.002], [-12.006, 0.0, 6.003], [-14.007, 1.308, 6.003], [-8.004, 0.0, 6.003], [-10.005, 1.308, 6.003], [-4.002, 0.0, 6.003], [-6.003, 1.308, 6.003], [0.0, 0.0, 6.003], [-2.001, 1.308, 6.003], [-16.002, 4.388, 7.982], [-4.016, 4.403, 7.969], [-12.018, 4.385, 7.976], [-7.997, 4.406, 7.986], [-2.004, 2.86, 8.019], [-10.004, 2.859, 8.018], [-14.012, 2.818, 8.046], [-6.01, 2.845, 8.027], [-4.024, 5.724, 9.931], [-0.019, 5.654, 9.988], [-11.998, 5.678, 9.962], [-8.003, 5.713, 9.966], [-2.005, 1.274, 10.005], [-10.006, 1.279, 10.008], [-14.017, 1.243, 10.059], [-6.016, 1.348, 10.081], [-0.035, 4.302, 11.947], [-11.964, 4.272, 11.874], [-3.97, 4.472, 11.909], [-8.055, 4.474, 11.976], [-2.076, 2.773, 12.068], [-14.019, 2.778, 12.098], [-9.914, 2.74, 12.093], [-6.006, 2.966, 12.117], [-3.333, 0.458, 13.821], [-8.601, 0.512, 13.846], [-0.422, 5.549, 14.21], [-11.722, 5.357, 14.177], [-14.103, 1.49, 14.638], [-5.976, 1.605, 14.662], [-10.946, 2.419, 15.044], [-2.365, 3.324, 15.231], [-5.334, 4.43, 15.628], [-13.874, 4.196, 15.884], [-9.434, 4.851, 16.431], [-7.862, 2.148, 17.062], [-1.506, 1.531, 17.54], [-14.026, 1.384, 17.646], [-4.676, 1.63, 17.512], [-10.797, 1.653, 17.964], [-11.991, 4.559, 18.226], [-6.905, 5.011, 18.219], [-3.383, 4.58, 18.1], [-0.286, 4.501, 17.489], [-6.183, 2.492, 20.11], [-8.082, 5.481, 20.911], [-9.246, 2.621, 20.333], [-11.113, 5.497, 21.218], [-12.696, 2.567, 20.574], [-14.229, 5.435, 20.373], [0.207, 2.609, 19.956], [-1.362, 5.385, 20.636], [-2.991, 2.419, 20.301], [-4.736, 5.389, 20.796]]}, "structure_relaxed_in_r2scan": {"lattice_angstrom": [[0.0, 5.714, 0.0], [-16.008, 0.0, 0.0], [5.468, 2.719, 41.278]], "species": ["In", "In", "In", "In", "In", "In", "In", "In", "In", "In", "In", "In", "In", "In", "In", "In", "In", "In", "In", "In", "In", "In", "In", "In", "P", "P", "P", "P", "P", "P", "P", "P", "Ga", "Ga", "Ga", "Ga", "In", "In", "In", "In", "P", "P", "P", "P", "Ga", "P", "Ga", "P", "Ga", "P", "Ga", "P", "P", "In", "P", "In", "P", "In", "P", "In", "Ga", "P", "Ga", "P", "Ga", "P", "Ga", "P", "P", "In", "P", "In", "P", "In", "P", "In", "Ga", "P", "Ga", "P", "Ga", "P", "Ga", "P", "P", "In", "P", "In", "P", "In", "P", "In", "Ga", "P", "Ga", "P", "Ga", "P", "Ga", "P", "P", "P", "P", "P", "In", "In", "In", "In", "Ga", "Ga", "Ga", "Ga", "P", "P", "P", "P", "P", "P", "P", "P", "In", "In", "In", "In", "In", "In", "In", "In", "In", "In", "In", "In", "In", "In", "In", "In", "In", "In", "In", "In", "In", "In", "In", "In", "In", "In", "In", "In", "In", "In", "In", "In", "In", "In"], "cartesian_positions_angstrom": [[-16.02, 5.67, -18.186], [-11.68, 4.524, -18.235], [-7.508, 5.311, -18.095], [-3.229, 1.824, -17.877], [-4.479, 4.733, -18.498], [-13.083, 1.572, -17.742], [-9.919, 1.465, -17.736], [-6.522, 2.398, -17.549], [-0.21, 2.546, -16.638], [-2.312, 4.687, -16.272], [-13.974, 4.519, -16.214], [-9.486, 4.239, -16.122], [-5.75, 2.226, -14.804], [-13.512, 1.84, -14.738], [-2.542, 1.828, -14.726], [-9.972, 1.706, -14.654], [-4.506, 5.142, -14.323], [-11.788, 5.132, -14.322], [-0.045, 5.774, -14.241], [-7.636, 5.632, -14.166], [-14.026, 2.817, -12.085], [-2.0, 2.839, -12.095], [-9.95, 2.808, -12.025], [-6.009, 2.814, -11.975], [-0.002, 4.406, -12.006], [-11.984, 4.326, -11.895], [-4.004, 4.384, -11.89], [-7.979, 4.406, -11.906], [-14.014, 1.285, -10.055], [-1.984, 1.304, -10.056], [-9.985, 1.283, -10.006], [-5.996, 1.267, -9.987], [-3.98, 5.711, -9.954], [-0.003, 5.69, -9.999], [-11.997, 5.712, -9.977], [-7.996, 5.69, -9.932], [-14.009, 2.839, -8.034], [-1.986, 2.841, -8.029], [-10.013, 2.852, -8.012], [-5.99, 2.857, -8.009], [-16.003, 4.399, -8.0], [-12.013, 4.401, -7.99], [-3.984, 4.397, -7.978], [-8.002, 4.382, -7.965], [-12.006, 0.0, -6.003], [-14.007, 1.308, -6.003], [-8.004, 0.0, -6.003], [-10.005, 1.308, -6.003], [-4.002, 0.0, -6.003], [-6.003, 1.308, -6.003], [0.0, 0.0, -6.003], [-2.001, 1.308, -6.003], [-12.006, 4.406, -4.002], [-14.007, 2.857, -4.002], [-8.004, 4.406, -4.002], [-10.005, 2.857, -4.002], [-4.002, 4.406, -4.002], [-6.003, 2.857, -4.002], [0.0, 4.406, -4.002], [-2.001, 2.857, -4.002], [-12.006, 0.0, -2.001], [-14.007, 1.308, -2.001], [-8.004, 0.0, -2.001], [-10.005, 1.308, -2.001], [-4.002, 0.0, -2.001], [-6.003, 1.308, -2.001], [0.0, 0.0, -2.001], [-2.001, 1.308, -2.001], [-12.006, 4.406, 0.0], [-14.007, 2.857, 0.0], [-8.004, 4.406, 0.0], [-10.005, 2.857, 0.0], [-4.002, 4.406, 0.0], [-6.003, 2.857, 0.0], [0.0, 4.406, 0.0], [-2.001, 2.857, 0.0], [-12.006, 0.0, 2.001], [-14.007, 1.308, 2.001], [-8.004, 0.0, 2.001], [-10.005, 1.308, 2.001], [-4.002, 0.0, 2.001], [-6.003, 1.308, 2.001], [0.0, 0.0, 2.001], [-2.001, 1.308, 2.001], [-12.006, 4.406, 4.002], [-14.007, 2.857, 4.002], [-8.004, 4.406, 4.002], [-10.005, 2.857, 4.002], [-4.002, 4.406, 4.002], [-6.003, 2.857, 4.002], [0.0, 4.406, 4.002], [-2.001, 2.857, 4.002], [-12.006, 0.0, 6.003], [-14.007, 1.308, 6.003], [-8.004, 0.0, 6.003], [-10.005, 1.308, 6.003], [-4.002, 0.0, 6.003], [-6.003, 1.308, 6.003], [0.0, 0.0, 6.003], [-2.001, 1.308, 6.003], [-16.01, 4.391, 7.991], [-4.016, 4.394, 7.964], [-12.032, 4.383, 7.97], [-8.009, 4.397, 7.971], [-2.006, 2.853, 8.025], [-10.017, 2.856, 8.022], [-14.025, 2.816, 8.052], [-6.016, 2.847, 8.02], [-4.04, 5.719, 9.92], [-0.029, 5.661, 9.998], [-12.028, 5.681, 9.951], [-8.009, 5.71, 9.939], [-2.023, 1.275, 10.02], [-10.023, 1.27, 10.005], [-14.037, 1.263, 10.084], [-6.026, 1.346, 10.059], [-0.059, 4.326, 11.972], [-11.994, 4.273, 11.851], [-4.006, 4.466, 11.902], [-8.048, 4.442, 11.923], [-2.091, 2.785, 12.074], [-14.048, 2.797, 12.139], [-9.939, 2.756, 12.07], [-6.011, 2.913, 12.124], [-3.425, 0.374, 13.866], [-8.598, 0.423, 13.814], [-0.439, 5.541, 14.261], [-11.746, 5.497, 14.077], [-14.144, 1.537, 14.747], [-6.059, 1.564, 14.669], [-10.848, 2.485, 14.975], [-2.434, 3.16, 15.208], [-5.329, 4.38, 15.785], [-13.403, 4.178, 16.131], [-9.252, 4.788, 16.386], [-7.527, 2.351, 17.22], [-1.359, 1.242, 17.504], [-13.757, 1.298, 17.766], [-4.491, 1.614, 17.672], [-10.547, 1.578, 17.769], [-11.662, 4.531, 18.521], [-6.739, 5.221, 18.467], [-3.277, 4.522, 18.179], [-0.137, 4.194, 17.119], [-6.121, 2.734, 20.269], [-8.357, 5.633, 21.001], [-9.28, 2.781, 20.206], [-11.419, 5.736, 21.497], [-12.766, 2.695, 20.661], [-14.434, 5.461, 20.337], [0.099, 2.689, 19.865], [-1.503, 5.408, 20.735], [-2.974, 2.394, 20.357], [-4.741, 5.52, 20.88]]}}], "notes_on_the_results": {"notes": ["in cell 2 the thin contact has sheared, changed its structure or lost its order, as most atoms in its middle have left its crystal's sites, and the interface energy includes what that gained", "the learned potential has this contact's own cell up to 4% from r²SCAN's, so its choice of cells, and the strain energy that the interface energy rests on, are less sure"]}, "run_times": ["structure search with the learned potential PET-MAD, 8 runs (77 to 157 atoms): 323 to 674 s each on 16 vCPUs (AMD EPYC).", "r²SCAN relaxation in our DFT code, 4 runs (78 to 154 atoms): 48 to 331 s each on 16 vCPUs (AMD EPYC, Intel Xeon).", "r²SCAN single point in our DFT code (145 atoms): 546 s on 60 vCPUs (Intel Xeon).", "r²SCAN single point in our DFT code, 2 runs (78 to 114 atoms): 80 to 113 s each on 16 vCPUs (AMD EPYC, Intel Xeon).", "r²SCAN single point in our DFT code (154 atoms): 83 s on 60 vCPUs (AMD EPYC)."]}